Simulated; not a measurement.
{"step": "Rh(CH2CHCH2)3* → Rh(CH2CHCH2)2* + CH2CHCH2*", "face": "RhAl(110)", "about": "Part of a network of reactions for the thermal atomic layer deposition of RhAl on itself. The slab was cut from the crystal at rev-vdW-DF2's lattice (a = 2.990 Å), and is 6.4 Å thick, with its lowest 50% of atoms held and Al and Rh outermost. In rev-vdW-DF2 it had the lowest surface energy of 8 endings of 5 low-index faces that aren't polar, each in its smallest cell, at chemical potentials midway between those of the film's equilibria with its two neighbouring solids. In rev-vdW-DF2's tests of this slab with Cl, CO and an adatom, a finer k-mesh than the energies' moved an energy of adsorption by up to 0.04 eV (2.3%), a wider cell (where the site was the same) by 0.009 eV (0.5%), and more held layers by 0.06 eV (3.7%), where the percentages are of those energies' mean size.", "method": "Plane-wave PAW DFT in our DFT code. rev-vdW-DF2 made the structures and vibrations, from starts that learned potentials proposed, and r²SCAN+rVV10, optB88-vdW and RPBE are single points on those structures. optB88-vdW is close kin to rev-vdW-DF2, so their agreement shows little, and RPBE has no dispersion, so it binds large fragments too weakly. A star marks what is adsorbed. Each fragment is alone in its cell on a clean face, where a film that grows is crowded and rough. Energies are electronic, with no zero-point energy unless they say so. The slab is Al56Rh56, with its lowest 56 atoms held, in a cell of 1.77 nm² by 27.5 Å, with a dipole correction. Its k-mesh is 2×2 shifted for structures and 2×2 shifted for energies, which are extrapolated from a Gaussian smearing of 0.2 eV. Each energy had a search for lower electronic states. rev-vdW-DF2's also tested for a magnet, and the other methods have spin only where it found one. Wavenumbers are with the slab held still, so by the reduced mass the stretch of a bond to one of its atoms is too low, by up to about half where that atom is much the lighter. Reactants and products are each at their lowest found, and apart, from runs that aren't among those timed here. For a metal complex that any cycle doses, a whole silane, H2, O2, O3 and N2O, that is only among the forms in which it lands from the gas. Free molecules and solids were relaxed in rev-vdW-DF2 too, in cells and meshes of their own, and each method has one cutoff for them and the slab. Atoms count as bonded within 1.22 times the sum of their covalent radii plus 0.1 Å, and hollows of different stacking aren't told apart.", "search": "The learned potential PET-MAD began 32 scans, and refined the lowest, which it also tried at 24 other places. Another learned potential climbed from 32 copies of the lowest tops. DFT tried 3 of the lowest paths, and a lower one may exist. Moves between sites and conformers are taken to be faster than the step. One calculator jumped between all these structures, which is the likely cause of any warning on its trajectory's energy.", "known_errors": ["Against 15 barriers of small molecules on Ru, Rh, Ir and NiAl, derived from measurements (three are those of functionals that match molecular beams, one of them RPBE), the mean absolute error was 0.41 eV (46% of the mean size) in rev-vdW-DF2, 0.50 (55%) in r²SCAN+rVV10, 0.35 (39%) in optB88-vdW and 0.16 (18%) in RPBE. On average rev-vdW-DF2 put the 7 from the gas 0.56 eV (77%) too low, the 5 splittings on the surface 0.29 eV (31%) too low and the 3 recombinations 0.28 eV (22%) too high. In rev-vdW-DF2, 29 differences between them of over 0.2 eV (0.87 on average) were 58% off, and 86% had the right sign. So rev-vdW-DF2 missed our pass mark (0.2 eV and 25%, with differences under 50% off and 85% right in sign). RPBE met it. Trends between faces are barely tested. No measured case had a halogen, a precursor or a large ligand, or was on Mo or a silicide.", "In all 26 whole reactions that were checked against tabulated enthalpies (of metal halides, carbonyls and RuO₄), all four methods put the way from the gaseous precursor to the film too far uphill, by a mean 1.6 to 1.9 eV a molecule (47% to 57% of the mean size). Their spread doesn't show this error, and how it's shared among the steps is unknown.", "A random 162 steps were searched again on PET-MAD alone, about three times as hard and from another seed. In rev-vdW-DF2 its top was over 0.1 eV lower (about 14% of a typical barrier) in 24, and that much higher in 11. Only 10 of the lower ones were converged saddles that lead to the products, and those were at most 0.5 eV lower.", "As a test of the program alone, VASP made r²SCAN+rVV10 single points on the same structures for 1099 steps of smaller fragments without spin. Its barriers differed from our DFT code's by a mean 0.004 eV (0.6% of their mean size), and by at most 0.03."], "outcome": "On the lowest proposed path DFT couldn't converge this step's saddle, so the barrier is only an estimate, which may be too high or too low. The top is no stationary point: DFT relaxed it with its reacting coordinates held where PET-MAD's path was highest, and with springs on any other bond within the adsorbate that was about to part. Its distances from the slab were held too, as a first relaxation slid away from that point or was otherwise unsound. ", "reaction_energy_eV": {"rev-vdW-DF2": -2.44, "r²SCAN+rVV10": -2.65, "optB88-vdW": -2.25, "RPBE": -1.52, "range": "1.13 eV, 51% of their mean size (0.40 eV without RPBE)", "signs": "agree"}, "in_rev-vdW-DF2": {"apart": {"Rh(CH2CHCH2)3*": "C to 1 Rh (×2)", "Rh(CH2CHCH2)2*": "Rh to 2 Al and 2 Rh; C to 1 Rh (×4)", "CH2CHCH2*": "C to 1 Rh (×3)"}, "at_the_top": {"bonds_to_the_slab_Å": {"C2–Rh(s)": [2.21], "C5–Rh(s)": [2.3], "C7–Rh(s)": [2.21]}, "own_bonds_Å": {"C2–C5": 1.47, "C5–C7": 1.42, "Rh1–C10": 2.17, "Rh1–C13": 2.13, "C10–C13": 1.43, "Rh1–C15": 2.19, "C13–C15": 1.41, "Rh1–C18": 2.16, "Rh1–C21": 2.14, "C18–C21": 1.41, "Rh1–C23": 2.1, "C21–C23": 1.43}, "bader_charge_e": 0.02, "bader_charges_e": {"Rh1": 0.44, "C2": -0.12, "C5": -0.12, "C7": -0.14, "C10": -0.09, "C13": -0.08, "C15": -0.11, "C18": -0.14, "C21": -0.05, "C23": -0.07}, "work_function_eV": {"clean": 5.02, "with_it": 3.72}, "d_band_centre_of_the_bonded_atoms_when_clean_eV": -1.62, "largest_move_of_a_slab_atom_Å": 0.19}}, "notes": ["Rh(CH2CHCH2)3* is taken as it lands from the gas, with no full bond from its Rh to the slab. A form with one may be much lower, and may be the one in which it lands on another face.", "Whatever has over nine atoms other than H is in a wider cell than the rest. Each energy is taken against its own cell's clean slab.", "In RPBE the reactant lies above the free molecule at this structure, so that method's rates here mean little."], "run_times": ["a search for a fragment's poses with the learned potential PET-MAD (137 atoms): 1,357 s on 16 vCPUs (Intel Xeon).", "a search for a step's saddles with the learned potential PET-MAD (137 atoms): 3,089 s on 16 vCPUs (AMD EPYC).", "rev-vdW-DF2 search for a saddle and its ends in our DFT code, with the learned potential PET-MAD choosing the steps, 3 runs (137 atoms): 1,389 to 7,088 s each on 16 vCPUs (AMD EPYC, Intel Xeon).", "rev-vdW-DF2 relaxation of a slab in our DFT code (112 atoms): 67 s on 16 vCPUs (AMD EPYC).", "rev-vdW-DF2 single point on a slab in our DFT code, with a search for lower electronic states, 3 runs (112 to 137 atoms): 45 to 532 s each on 16 vCPUs (AMD EPYC, Intel Xeon).", "r²SCAN+rVV10 single point on a slab in our DFT code, with a search for lower electronic states, 2 runs (112 to 137 atoms): 139 to 223 s each on 16 vCPUs (AMD EPYC).", "optB88-vdW single point on a slab in our DFT code, with a search for lower electronic states, 2 runs (112 to 137 atoms): 38 to 106 s each on 16 vCPUs (AMD EPYC).", "RPBE single point on a slab in our DFT code, with a search for lower electronic states, 2 runs (112 to 137 atoms): 48 to 86 s each on 16 vCPUs (AMD EPYC, Intel Xeon).", "searches for saddles and their ends with a learned potential, and not DFT (137 atoms): 15 s on one shared H100.", "rev-vdW-DF2 relaxation of a held top in our DFT code, with the learned potential PET-MAD choosing the steps, 2 runs (137 atoms): 147 to 168 s each on 16 vCPUs (AMD EPYC).", "rev-vdW-DF2 force constants of an adsorbate by finite differences in our DFT code, 5 runs (137 atoms): 812 to 1,766 s each on 16 vCPUs (AMD EPYC, Intel Xeon)."]}